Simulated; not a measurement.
{"formula": "K3BiF7", "space_group": "Cm", "property": "relaxed structure and formation energy", "method": {"name": "r²SCAN", "program": "dft", "known_error": "On oxides and halides in our tests, it missed measured formation enthalpies by 0.07 eV per atom and volumes by 1% on average. Its competing phases and elements may have used any of our builds. Put on one zero, their energies agreed within 0.13 meV per atom in nine of ten, but about one magnetic run in fifty ended in another state."}, "notes": ["A learned potential took the relaxation's first steps, and DFT finished it. No distortion of lower symmetry was looked for, except any that an order of spins or orbitals brings, so the crystal may be unstable against one.", "The values with spin–orbit coupling rest on a further run, with no atom moved and the spins started along c. All the others leave it out. In our tests on four compounds of Pb, formation energies lay 0.12 eV per atom below measured enthalpies on average without the coupling, and 0.03 below with it.", "Without spin–orbit coupling, which lowers free atoms of Tl, Pb, Bi and Po, the cohesive energy is too high.", "A label such as K1 counts that element's sites, in the structure's order.", "The formation energy is relative to bcc K, rhombohedral Bi and F₂ molecules.", "Our list of phases has no other structure of this formula, so none was compared.", "Its gap is called direct or indirect in the zone of the magnetic cell, which is twice as large as the crystal's primitive cell and folds its bands.", "r²SCAN can choose the wrong magnetic order, or give one to a crystal that really has none."], "caution": "Some of these results are doubtful; see the notes after them.", "values": {"formation_energy_eV_per_atom": -2.692, "energy_above_hull_meV_per_atom": 45, "cohesive_energy_eV_per_atom": 3.69, "band_gap_eV": 0.56, "gap_is_direct": false, "least_direct_gap_eV": 0.63, "density_g_per_cm3": 3.79, "volume_Å3_per_atom": 18.29, "magnetic_order": "antiferromagnetic", "kind_of_order_is_decided_in_this_method": true, "net_moment_μB_per_formula_unit": 0.0, "formation_energy_with_spin_orbit_eV_per_atom": -2.64, "band_gap_with_spin_orbit_eV": 0.56, "dimensions_of_bonding": 3, "is_polar": true, "nearest_neighbours_Å": {"Bi–F": 2.16, "K–F": 2.54}, "neighbours": {"K1": "7 F at 2.54 to 3.08 Å", "K2": "7 F at 2.57 to 2.79 Å", "Bi": "7 F at 2.16 to 2.28 Å [distorted BiF₇ pentagonal bipyramid]", "F1, F2, F3 and F5": "1 Bi at 2.16 to 2.28 Å and 3 K at 2.54 to 2.81 Å", "F4": "1 Bi at 2.17 Å and 3 K (1 at 2.66, 1 at 2.74 and 1 at 3.08 Å)"}, "shortest_distances_of_other_pairs_Å": {"K–K": 3.73, "K–Bi": 3.84}, "lowest_mixture_of_other_formulas": [{"formula": "K3BiF8", "space_group": "C2/c", "share_of_atoms": 0.545, "formation_energy_eV_per_atom": -2.634, "structure_is_by_analogy": true}, {"formula": "K2BiF5", "space_group": "Pnma", "share_of_atoms": 0.364, "formation_energy_eV_per_atom": -2.842, "structure_is_from": "the Materials Project"}, {"formula": "KF", "space_group": "Fm-3m", "share_of_atoms": 0.091, "formation_energy_eV_per_atom": -2.929, "structure_is_from": "the Materials Project"}], "energy_above_that_mixture_meV_per_atom": 45}, "structure": {"cell": {"a": 8.839, "b": 8.447, "c": 6.765, "beta": 127.17}, "sites": [["K", "2a", 0, 0, 0], ["K", "4b", -0.0012, 0.2694, 0.4351], ["Bi", "2a", 0.4517, 0, 0.8845], ["F", "2a", 0.1602, 0, 0.5069], ["F", "2a", 0.3145, 0, 0.0647], ["F", "2a", 0.6317, 0, 0.7677], ["F", "4b", 0.1459, 0.3389, 0.1862], ["F", "4b", 0.3844, 0.2419, 0.7283]], "relaxed_in": "r²SCAN", "before_relaxation": {"source": "a calculated one from the Alexandria database", "space_group": "Cm", "cell": {"a": 8.975, "b": 8.65, "c": 6.874, "beta": 127.09}, "sites": [["K", "2a", 0, 0, 0], ["K", "4b", 0.0032, 0.2689, 0.4512], ["Bi", "2a", 0.4565, 0, 0.9025], ["F", "2a", 0.1613, 0, 0.5392], ["F", "2a", 0.3205, 0, 0.0841], ["F", "2a", 0.6337, 0, 0.78], ["F", "4b", 0.1502, 0.3393, 0.2029], ["F", "4b", 0.3892, 0.2391, 0.7432]]}}, "notes_on_the_results": {"notes": ["The hull is built from a list of measured and predicted phases of these elements, in the same method. Most of those were relaxed by a learned potential and then loosely by DFT, which in a few left the potential's cell as it was. Unlike the crystal, the competing phases and elements weren't searched for opposed orders of spins that no one atom holds, which could lower some of them.", "Each spin is spread over several atoms or lies between them. The spin density's absolute value adds up to 1.08 μB per formula unit, and the moments within atomic spheres, without their signs, to 0.86. The state that counts as parallel spins has a net moment of 1.00 μB per formula unit.", "Spin–orbit coupling changes the gap by at most a third, and on average narrows the direct gaps by under a third of the least one, so the bands are taken not to be inverted by it.", "Where a spin is spread over several atoms, as here, the gap in r²SCAN was typically about half of HSE06's in our tests.", "By the formula's charges, its Bi has a partly filled s shell, so in the real crystal those ions may split into two valences, and have no moments. In our tests the lowest forms of BaBiO₃, SrBiO₃ and BiO₂ had two Bi sites and no moments."]}, "run_times": {"relaxation_and_ground_state": ["The learned potential PET-MAD, first guess at the structure, which DFT may not use (11 atoms): 10 s on 4 vCPUs (Intel Xeon).", "r²SCAN single point, 5 runs (11 atoms): from 14 s (60 k-points, light settings) to 28 s (4×4×4 k-mesh, spin-polarised, light settings) on 4 vCPUs (Intel Xeon), summing to 1.8 min.", "r²SCAN single point, 7 runs: from 8 s (22 atoms, 32 k-points, spin-polarised, light settings) to 22 s (11 atoms, 200 k-points, spin-polarised) on 16 vCPUs, summing to 1.9 min.", "r²SCAN relaxation (11 atoms, 100 k-points, spin-polarised, 5 steps): 9 s on 16 vCPUs (AMD EPYC).", "r²SCAN single point, 18 runs (spin-polarised): from 13 s (11 atoms, 32 k-points, light settings) to 6.2 min (22 atoms, 108 k-points) on 4 vCPUs, summing to 29 min.", "r²SCAN single point with band energies (22 atoms, 108 k-points, bands at 116 k-points, spin-polarised): 58 s on 16 vCPUs (Intel Xeon).", "r²SCAN single point with band energies, 2 runs (22 atoms, spin-polarised): 1.7 min (36 k-points, bands at 11 k-points) and 6.2 min (108 k-points, bands at 52 k-points) on 4 vCPUs (Intel Xeon).", "r²SCAN+SOC single point with band energies (22 atoms, 36 k-points, bands at 11 k-points): 9.5 min on 4 vCPUs (Intel Xeon).", "r²SCAN+SOC single point with band energies (22 atoms, 36 k-points, with a search for the band edges over many further k-points): 41 min on 16 vCPUs (Intel Xeon).", "Together these used 15 vCPU-hours."]}}